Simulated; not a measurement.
{"formula": "HfP2S8", "space_group": "P-4n2", "property": "band gap under pressure", "method": {"name": "r²SCAN+rVV10, from cells of slightly less and more volume with the shape and atoms relaxed, at 0 K", "program": "dft", "known_error": "In our tests of r²SCAN on nine mostly stiff crystals without moments, the gap's dE/d ln V was on average 1.0 eV from the measured one and its dE/dP 7 meV per GPa, though a soft crystal's error per GPa can be many times that."}, "notes": ["The slopes leave out spin–orbit coupling, which can change them.", "The remaining notes are on the crystal's structure and ground state.", "The gap in r²SCAN+rVV10 is typically 20 to 30% too narrow, by our tests."], "structure": {"cell": {"a": 12.376, "c": 7.199}, "sites": [["Hf", "4f", 0.095, 0.405, 0.25], ["P", "8i", 0.0745, 0.1688, 0.0764], ["S", "8i", 0.0057, 0.7822, 0.3002], ["S", "8i", 0.0198, 0.8564, 0.8363], ["S", "8i", 0.0577, 0.5606, 0.4887], ["S", "8i", 0.1848, 0.2774, -0.0021]], "relaxed_in": "r²SCAN+rVV10", "starting_structure": "a guess, made by putting other elements into another crystal's structure, and relaxing or resizing it with learned potentials"}, "values": {"gap_slope_with_pressure_meV_per_GPa": -181, "gap_slope_with_log_volume_eV": 2.85, "least_direct_gap_slope_with_log_volume_eV": 2.84, "hydrostatic_bulk_modulus_GPa": 15.7}, "ground_state": {"method": "r²SCAN+rVV10", "program": "dft", "energy_above_hull_meV_per_atom": 3, "band_gap_eV": 1.84, "band_gap_with_spin_orbit_eV": 1.83, "magnetic_order": "none"}, "notes_on_the_results": {"notes": ["With 2% less and more volume (steps of 0.02 in ln V), and the shape and atoms relaxed, the pressure changes by +0.35 and −0.28 GPa, which is a bulk modulus of 15.7 GPa. Each 1% of volume changes a by 0.14% and c by 0.71%.", "The r²SCAN+rVV10 gap changes by −60 meV when squeezed and by +54 meV when stretched, so dE/d ln V is 2.85 eV and dE/dP is −181.3 meV per GPa.", "The gap stays direct, so the least direct gap has nearly the same slope."]}, "run_times": {"this_property": ["r²SCAN+rVV10 relaxation in a fixed cell, 7 runs (44 atoms, 54 k-points): from 30 s (1 step) to 87 s (5 steps) on 16 vCPUs, summing to 6.6 min.", "r²SCAN+rVV10 single point with band energies, 3 runs (44 atoms, 8 k-points, bands at 8 k-points): 10 to 17 s each on 16 vCPUs (AMD EPYC), summing to 42 s.", "Together these used 1.9 vCPU-hours."]}}